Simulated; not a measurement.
{"formula": "Sc2O2S", "space_group": "Fddd", "property": "effective masses", "method": {"name": "r²SCAN without spin–orbit coupling or phonons, as the bare bands' conductivity masses, averaged over each edge's carriers at 300 K", "program": "Our DFT code and BoltzTraP2 26.3.1", "known_error": "In our tests against HSE06 with spin–orbit coupling, r²SCAN's mean masses were 8% off for the electrons of 12 semiconductors and 13% off for the holes of nine, which were mostly too light."}, "notes": ["A carrier's mass is the harmonic mean over directions.", "The distance to the next band is the least at one k-point, among the states within 0.1 eV of the edge.", "The remaining notes are on the crystal's structure and ground state.", "The gap in r²SCAN is typically 20 to 30% too narrow, by our tests."], "values": {"electron_mass_mₑ": 1.2, "electron_masses_by_direction_mₑ": {"along c": 0.71, "along a": 1.7, "along b": 1.8}, "electron_density_of_states_mass_mₑ": 1.2, "effective_density_of_conduction_states_at_300_K_per_cm3": 3.4e+19, "conduction_bottom_at": "Γ", "distance_to_the_next_conduction_band_eV": 0.36, "hole_mass_mₑ": 1.5, "hole_masses_by_direction_mₑ": {"along b": 1.2, "along a": 1.3, "along c": 2.5}, "hole_density_of_states_mass_mₑ": 1.9, "effective_density_of_valence_states_at_300_K_per_cm3": 6.4e+19, "valence_top_at": "Γ", "distance_to_the_next_valence_band_eV": 0.0}, "structure": {"origin_choice": 2, "cell": {"a": 6.883, "b": 8.759, "c": 9.205}, "sites": [["Sc", "16f", 0.125, 0.4288, 0.125], ["O", "16g", 0.125, 0.125, 0.489], ["S", "8a", 0.125, 0.125, 0.125]], "relaxed_in": "r²SCAN", "starting_structure": "a calculated one from the Alexandria database"}, "ground_state": {"method": "r²SCAN", "program": "our DFT code", "energy_above_hull_meV_per_atom": 79, "magnetic_order": "none"}, "repeats": [{"of": "a calculation of effective masses", "report": ["Carrier masses, on the structure that our DFT code relaxed, by BoltzTraP2 on VASP's bands in r²SCAN without spin–orbit coupling, whose gap is 2.84 eV. They are averaged over the carriers in all of a band edge's valleys at 300 K, with one relaxation time. The figures below are only a guide, and don't count as a repeat, whether they agree or not.", "Electrons, whose edge lies at Γ: 0.70 mₑ along c, 1.72 along a and 1.72 along b, with a harmonic mean of 1.16. Their density-of-states mass, with all bands and valleys, is 1.21 mₑ. At the edge's own wavevector, the next band lies 0.48 eV higher. Among the states within 0.1 eV of the edge, that vertical distance falls to about 0.36 eV.", "Holes, whose edge lies at Γ: 1.20 mₑ along b, 1.31 along a and 2.54 along c, with a harmonic mean of 1.51. Their density-of-states mass, with all bands and valleys, is 1.88 mₑ. At the edge's own wavevector, the next band lies 0.04 eV lower. Among the states within 0.1 eV of the edge, that vertical distance falls to zero.", "The interpolation failed this tool's checks on a uniform k-mesh of 384 points, so these masses are from one of 1,215, with any finer points near the band edges.", "Each run chooses its own uniform k-mesh, which here has 1,215 points, so part of any difference from another run may be the mesh's.", "VASP's mean masses are 1.16 mₑ for electrons and 1.51 for holes. These masses aren't settled, since they fail this tool's usual checks: the electrons' interpolated slopes are too far from the calculated ones."], "run_times": {"this_calculation": ["BoltzTraP2, band interpolation and Boltzmann transport (10 atoms, 5 bands, 599 irreducible k-points): 36 s on 4 vCPUs (AMD EPYC).", "BoltzTraP2, band interpolation and Boltzmann transport (10 atoms, 5 bands, 1,779 irreducible k-points): 3.3 min on 32 vCPUs (Intel Xeon)."]}}], "notes_on_the_results": {"notes": ["The remaining notes are on the crystal's structure and ground state.", "The crystal lies 79 meV per atom above another structure of this formula, a measured one (COD 1537470) in space group P6_3/mmc."]}, "run_times": {"this_property": ["Our DFT code, r²SCAN single point with band energies, 2 runs (10 atoms, 4×4×4 k-mesh): 9 s (bands at 74 k-points) and 13 s (bands at 37 k-points) on 4 vCPUs (Intel Xeon).", "Our DFT code, r²SCAN single point with band energies, 4 runs (10 atoms, 4×4×4 k-mesh): from 5 s (bands at 265 k-points) to 10 s (bands at 320 k-points) on 16 vCPUs (Intel Xeon), summing to 30 s.", "BoltzTraP2, band interpolation and Boltzmann transport (10 atoms, 5 bands, 610 irreducible k-points): 32 s on 4 vCPUs (AMD EPYC).", "Together these used 12 vCPU-minutes."]}}